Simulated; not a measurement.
{"formula": "Sr2AuIn8", "space_group": "P4/mmm", "property": "Mössbauer parameters", "of": {"nucleus": "197Au"}, "method": {"name": "r²SCAN", "program": "dft", "known_error": "Those of linear gold(I) were 11 to 38% too small, and those of square-planar gold(III) up to 1.9 mm/s off, most of all where the measured one is near zero."}, "notes": ["Spin–orbit coupling is left out, which can move the gradients at and beside Au and In. In our tests it moved some heavy elements' by next to nothing, and Bi's in Bi₂Se₃ by over half.", "The line was fitted to shifts from −1.47 to +2.45 mm/s, so one outside that range may be further off."], "caution": "Some of these results are doubtful; see the notes after them.", "structure": {"cell": {"a": 4.863, "c": 12.443}, "sites": [["Sr", "2g", 0, 0, 0.3092], ["Au", "1a", 0, 0, 0], ["In", "2e", 0, 0.5, 0.5], ["In", "2h", 0.5, 0.5, 0.2996], ["In", "4i", 0, 0.5, 0.1251]], "relaxed_in": "r²SCAN", "starting_structure": "a calculated one from the Alexandria database"}, "values": {"sites": {"Au": {"isomer_shift_mm_per_s": null, "quadrupole_splitting_mm_per_s": -0.11}}}, "ground_state": {"method": "r²SCAN", "program": "dft", "energy_above_hull_meV_per_atom": 82, "magnetic_order": "none"}, "notes_on_the_results": {"notes": ["The parameters are for atoms at rest. Velocities are for the γ ray of 77.3 keV. The splitting has the sign of eQVzz, for the ground level's tabulated quadrupole moment Q of +547 mb (Stone, IAEA, INDC(NDS)-0833, 2021).", "At Au the isomer shift comes out as +2.72 mm/s.", "At Au, a coarser mesh of k-points changes the quadrupole splitting by 0.10 mm/s.", "So its gradient, in 10²¹ V/m², isn't given as a value: Vzz = −1.06 along c and η = 0.", "By Löwdin's projections in the DFT code, Au's d orbitals hold 9.58 electrons, and dxy + dx²−y² − (dxz + dyz)/2 − dz² is −0.02, with z along the axis of Vzz. These counts move charge from anions to cations, so they compare only between sites with like neighbours, and to about 0.03 electron. A positive imbalance makes Vzz more positive, but uneven p orbitals, which aren't counted, often outweigh it.", "The isomer shift is against a source in Pt, from the density at the nucleus by a straight line that is fitted to the measured shifts of 12 sites. It misses those by nearly a fifth of their range, so the shift isn't given as a value."]}, "run_times": {"this_property": ["r²SCAN single point with electric field gradients (11 atoms, 845 k-points): 58 s on 4 vCPUs (Intel Xeon).", "r²SCAN single point with electric field gradients on a coarser k-mesh as a check (11 atoms, 294 k-points): 19 s on 4 vCPUs (Intel Xeon).", "r²SCAN single point (11 atoms, 294 k-points): 38 s on 4 vCPUs (Intel Xeon).", "Together these used 7.7 vCPU-minutes."]}}